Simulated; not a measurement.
{"material": "amorphous Si₆₉Al₁₃Zr₁₂B₆ oxynitride with 39% N", "family": "silicate glasses and oxynitrides", "design": {"base": "Si", "second": "Zr", "second_percent": 12, "third": "Al", "third_percent": 13, "fourth": "B", "fourth_percent": 6, "nitrogen": 39}, "nominal_atomic_percent": {"Al": 5.01, "B": 2.31, "N": 23.97, "O": 37.49, "Si": 26.6, "Zr": 4.63}, "method": "One cell of this glass, which learned potentials quenched from the melt and DFT then relaxed. One cell's values scatter about the glass's. Springs kept the hot anions from pairing. So fast a quench leaves more disorder than a real glass has, and the composition may really crystallise or unmix. VASP then calculated the cells in r²SCAN+rVV10 at one k-point, without spin. A cell counts as relaxed if no force is over 0.15 eV/Å. A learned potential proposes how the ions follow a strain or a field, and directions in which it slides are pinned. That can leave one cell's modulus a fifth too high. The moduli are Voigt's averages, an upper bound. Neighbours are counted within 1.32 times the cation's usual distance to its three nearest anions, and their means are over the cations. The mean bond length averages each kind of bond's median. The formation energy is from the elements' crystals and molecules, whose runs had their own cutoff and k-meshes, with no correction. The electrons' responses are plain r²SCAN's. The spectrum is of independent electrons on a finer mesh, with the empty bands raised by HSE06's shift. Tauc's line is fitted where α is 30,000 to 200,000 per cm, and no gap is given where it ends well below the cells' lowest transitions. The index is at 633 nm, from ε∞ in a finite field, with that spectrum's dispersion.", "check_against_measurements": {"summary": "Against measurements on dense films and bulk glasses of oxides and oxynitrides, this method's mean error, and its root-mean-square error in a change, were: density 1% low and 5% (45 cases); Young's modulus 18% low and 21% (29 cases); index 1% high and 3% (34 cases); dielectric constant κ 3% low and 37% (76 cases); Tauc gap 13% low and 23% (31 cases, and 1 with no value). Over amorphous materials of all sorts, they were 1% high and 2% for 50 bond lengths, and 1% high and 13% for 53 coordination numbers. No formation energy or thermal conductivity was compared.", "properties": {"density": {"bar": "met", "least_change_taken_as_resolved": "12%"}, "Young's modulus": {"bar": "missed, with an error in a change of 21% (23% among films), against a bar of 11% and 64% for predicting no change", "least_change_taken_as_resolved": "26%"}, "refractive index": {"bar": "missed, with an error in a change of 4.1% among films, against a bar of 3.5% and 19% for predicting no change", "least_change_taken_as_resolved": "7%"}, "dielectric constant κ": {"bar": "missed, with an error in a change of 37% (45% among films), against a bar of 15% and 90% for predicting no change", "least_change_taken_as_resolved": "45%"}, "Tauc gap": {"bar": "missed, with an error in a change of 23%, against a bar of 9% and 39% for predicting no change", "least_change_taken_as_resolved": "26%"}, "mean bond length": {"bar": "missed, with an error in a change of 2.7% among films, against a bar of 2% and 22% for predicting no change", "least_change_taken_as_resolved": "4%"}, "mean coordination number": {"bar": "missed, with an error in a change of 13% (15% among films), against a bar of 10% and 69% for predicting no change", "least_change_taken_as_resolved": "17%"}}}, "atoms_in_the_cell": {"Al": 5, "B": 2, "N": 25, "O": 39, "Si": 28, "Zr": 5}, "density_g_per_cm3": 3.161, "youngs_modulus_gpa": 144.79, "mean_coordination": 4.225, "mean_bond_length_angstrom": 1.773, "formation_energy_ev_per_atom": -2.235, "static_dielectric_constant": 8.09, "refractive_index": 1.846, "tauc_gap_ev": 3.808, "bulk_modulus_gpa": 105.217, "shear_modulus_gpa": 56.975, "electronic_dielectric_constant": 3.315, "hse06_gap_between_levels_at_gamma_ev": 3.571, "failures": [], "structure_from_the_learned_potential": {"cubic_cell_side_angstrom": 10.774, "positions_angstrom": {"Al": [[1.892, 9.452, 6.194], [2.25, 7.663, 3.846], [8.698, 5.77, 7.234], [8.048, 9.262, 2.941], [5.554, 10.502, 9.488]], "B": [[0.894, 2.304, 3.957], [5.851, 10.706, 4.073]], "N": [[1.66, 7.892, 2.023], [5.828, 1.62, 9.006], [5.669, 8.129, 5.121], [0.452, 3.212, 9.761], [4.308, 2.316, 0.429], [3.68, 5.685, 6.319], [4.907, 10.103, 3.216], [8.185, 4.495, 3.075], [2.251, 8.029, 7.344], [5.951, 6.108, 2.678], [8.706, 1.858, 2.338], [0.127, 9.291, 5.397], [0.034, 1.096, 0.826], [1.68, 5.087, 7.699], [8.169, 9.193, 6.439], [5.441, 10.738, 5.479], [2.978, 1.662, 9.061], [1.886, 8.924, 10.005], [1.865, 3.225, 1.25], [7.491, 10.474, 9.184], [7.31, 0.017, 3.851], [4.186, 4.234, 8.972], [0.689, 2.501, 7.175], [2.925, 9.006, 4.796], [8.942, 4.705, 5.571]], "O": [[1.717, 5.3, 2.774], [8.348, 7.864, 4.201], [3.975, 5.694, 0.731], [9.466, 0.775, 5.465], [1.28, 6.629, 5.128], [2.07, 2.936, 3.929], [9.782, 10.203, 3.054], [0.83, 0.953, 4.062], [6.339, 3.958, 1.114], [9.9, 9.191, 10.36], [10.596, 9.138, 7.983], [10.471, 3.096, 3.907], [8.375, 10.274, 1.125], [5.979, 6.099, 9.882], [5.459, 10.349, 0.449], [10.055, 3.973, 1.295], [8.78, 1.965, 9.859], [7.256, 6.537, 6.301], [4.197, 8.219, 1.307], [9.759, 4.327, 7.81], [2.212, 0.274, 6.789], [2.658, 10.441, 1.297], [8.068, 1.827, 7.42], [9.825, 7.08, 6.552], [3.586, 6.895, 9.292], [0.846, 5.697, 0.341], [7.474, 8.176, 10.373], [0.347, 0.489, 9.195], [5.941, 2.038, 2.741], [4.111, 3.838, 2.703], [3.689, 6.697, 3.408], [3.271, 2.899, 6.797], [8.004, 5.91, 0.735], [6.713, 8.612, 2.082], [7.674, 2.456, 4.749], [8.385, 6.245, 8.855], [10.308, 6.544, 2.657], [6.134, 4.416, 5.083], [4.352, 9.402, 8.795]], "Si": [[4.434, 5.681, 9.903], [5.136, 3.022, 1.685], [7.101, 5.199, 1.873], [4.527, 9.376, 4.777], [3.323, 4.409, 7.435], [5.379, 9.427, 1.728], [8.293, 9.539, 10.353], [2.295, 1.714, 7.463], [10.471, 10.655, 4.54], [0.917, 6.396, 1.809], [0.669, 4.06, 0.443], [7.517, 1.395, 8.966], [7.622, 4.142, 4.659], [0.374, 9.608, 9.424], [9.837, 8.742, 6.637], [9.563, 0.517, 1.719], [4.438, 2.532, 9.493], [0.525, 3.927, 8.174], [2.493, 3.867, 2.643], [3.097, 8.361, 8.791], [9.413, 3.373, 2.597], [4.522, 6.599, 1.979], [2.142, 6.465, 6.651], [7.497, 6.58, 10.112], [7.272, 7.989, 5.595], [10.377, 1.699, 10.069], [2.44, 8.908, 0.921], [7.372, 1.62, 3.313]], "Zr": [[7.384, 0.283, 6.109], [2.381, 1.412, 0.283], [5.141, 6.115, 4.881], [9.641, 2.737, 6.295], [9.881, 6.373, 4.551]]}}, "structure_relaxed_by_dft": {"cubic_cell_side_angstrom": 10.763, "positions_angstrom": {"Al": [[1.892, 9.439, 6.184], [2.249, 7.625, 3.834], [8.687, 5.755, 7.214], [8.04, 9.261, 2.934], [5.552, 10.497, 9.474]], "B": [[0.909, 2.314, 3.96], [5.834, 10.709, 4.072]], "N": [[1.647, 7.888, 2.022], [5.824, 1.623, 8.993], [5.657, 8.117, 5.12], [0.456, 3.202, 9.753], [4.294, 2.3, 0.431], [3.669, 5.687, 6.317], [4.887, 10.11, 3.209], [8.162, 4.465, 3.055], [2.238, 8.026, 7.343], [5.965, 6.103, 2.668], [8.707, 1.846, 2.337], [0.128, 9.285, 5.406], [0.049, 1.08, 0.819], [1.684, 5.082, 7.7], [8.15, 9.192, 6.433], [5.423, 10.731, 5.48], [2.973, 1.663, 9.051], [1.889, 8.923, 9.995], [1.869, 3.222, 1.257], [7.493, 10.47, 9.185], [7.292, 0.019, 3.855], [4.19, 4.234, 8.964], [0.693, 2.494, 7.166], [2.919, 8.969, 4.79], [8.921, 4.703, 5.558]], "O": [[1.715, 5.314, 2.771], [8.344, 7.864, 4.195], [3.97, 5.687, 0.728], [9.449, 0.778, 5.457], [1.273, 6.618, 5.127], [2.078, 2.962, 3.945], [9.782, 10.192, 3.061], [0.843, 0.96, 4.073], [6.325, 3.951, 1.084], [9.896, 9.181, 10.372], [10.567, 9.113, 7.992], [10.465, 3.098, 3.901], [8.372, 10.25, 1.141], [5.977, 6.1, 9.879], [5.446, 10.339, 0.438], [10.05, 3.956, 1.288], [8.768, 1.974, 9.865], [7.233, 6.519, 6.287], [4.187, 8.213, 1.305], [9.756, 4.327, 7.792], [2.213, 0.264, 6.785], [2.655, 10.431, 1.316], [8.068, 1.829, 7.418], [9.803, 7.076, 6.548], [3.587, 6.893, 9.279], [0.847, 5.692, 0.33], [7.475, 8.161, 10.36], [0.332, 0.487, 9.172], [5.945, 2.043, 2.735], [4.115, 3.84, 2.697], [3.699, 6.685, 3.397], [3.269, 2.896, 6.791], [8.017, 5.886, 0.721], [6.698, 8.612, 2.083], [7.664, 2.454, 4.752], [8.372, 6.233, 8.83], [10.276, 6.528, 2.644], [6.111, 4.405, 5.064], [4.351, 9.403, 8.773]], "Si": [[4.433, 5.678, 9.891], [5.131, 3.016, 1.677], [7.098, 5.183, 1.854], [4.513, 9.367, 4.767], [3.326, 4.405, 7.427], [5.365, 9.428, 1.728], [8.287, 9.528, 10.35], [2.291, 1.709, 7.455], [10.47, 10.651, 4.544], [0.899, 6.397, 1.799], [0.675, 4.055, 0.443], [7.511, 1.403, 8.966], [7.604, 4.14, 4.646], [0.371, 9.595, 9.421], [9.817, 8.738, 6.635], [9.566, 0.512, 1.718], [4.435, 2.527, 9.483], [0.529, 3.918, 8.165], [2.496, 3.877, 2.647], [3.097, 8.358, 8.78], [9.405, 3.365, 2.592], [4.534, 6.588, 1.97], [2.135, 6.46, 6.66], [7.501, 6.567, 10.098], [7.263, 7.98, 5.587], [10.366, 1.697, 10.059], [2.436, 8.899, 0.926], [7.371, 1.617, 3.309]], "Zr": [[7.363, 0.295, 6.11], [2.369, 1.404, 0.285], [5.137, 6.112, 4.886], [9.631, 2.739, 6.282], [9.883, 6.376, 4.549]]}}, "run_times": ["melt and quench on the learned potential PET-MAD-S 1.6 (with VASP's single points, to correct its pressure), 6 runs (96 to 104 atoms): 5,378 to 7,212 s each on 4 vCPUs (AMD EPYC).", "r²SCAN+rVV10 relaxation in VASP, 6 runs (96 to 104 atoms): 234 to 407 s each on 16 vCPUs (AMD EPYC, Intel Xeon).", "r²SCAN response to a field in VASP, 4 runs (96 to 104 atoms): 1,130 to 2,031 s each on 16 vCPUs (AMD EPYC, Intel Xeon).", "r²SCAN+rVV10 force constants in VASP, 4 runs (96 to 104 atoms): 490 to 779 s each on 16 vCPUs (AMD EPYC, Intel Xeon).", "r²SCAN+rVV10 elastic constants in VASP, 6 runs (96 to 104 atoms): 561 to 975 s each on 16 vCPUs (AMD EPYC, Intel Xeon).", "HSE06 levels in VASP, 4 runs (96 to 104 atoms): 82 to 185 s each on 16 vCPUs (AMD EPYC, Intel Xeon).", "r²SCAN optical spectrum in VASP, 4 runs (96 to 104 atoms): 423 to 619 s each on 16 vCPUs (AMD EPYC, Intel Xeon)."]}